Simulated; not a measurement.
{"material": "amorphous SiO₂/largely crystalline HfO₂ with an oxide layer of 75% Ca and 25% V", "family": "dipole layers between amorphous silica and largely crystalline hafnia", "design": {"dopant": "Ca", "codopant": "V", "share": 25}, "added_cations_1e14_per_cm2": {"Ca": 5.44, "V": 1.81}, "method": "Learned potentials made this structure. NEP89 quenched the two films, and PET-MAD relaxed them, and then, with every mass set to 25 u, melted the middle of the stack at 5000 K, held it at 3200 K for 4.5 ps, cooled it to 1400 K in 9 ps and then to 100 K, and relaxed it. r²SCAN at 500 eV (PAW, Γ point, dipole correction) then relaxed it for up to 12 steps, towards 0.12 eV/Å. Atoms tagged 0 stayed where the potentials put them, and those tagged 2 moved as one body. The undoped stacks' and crystalline oxides' values were calculated beforehand in the DFT code, with the same PAW files. A threshold shift is the vacuum step of a blank, which is the same stack with a layer of HfO₂, less this stack's.", "check_against_measurements": "This method missed its check: for six elements, differences between mean shifts were 0.32 V off, where 0.25 was allowed and predicting no change gives 0.44. That supports a large change's direction, and not its size. The other quantities are unchecked. No measured shift was compared for Ca. No measured shift was compared for V.", "limits": "There is no silicon channel, gate metal or fixed charge, and the layer was put at the interface by hand. The potentials have no explicit long-range electrostatics. PET-MAD's energies favour large dipoles more than r²SCAN's do, so it probably exaggerates differences between layers. The slab's free faces can set its gap. The melt's height is fixed by an assumed volume for each oxide, which the added thickness mostly repeats.", "note": "This is one small glass. Its step scatters from glass to glass by 0.6 to 1.2 V, depending on the layer, so only the mean of many is a prediction. A state's shares are as the DFT code divides it among the atoms, and another division would give other shares.", "zero_of_the_shifts": "The blank only adds HfO₂ to HfO₂, which should shift nothing, yet its vacuum step lies 0.26 ± 0.05 V from that of the stack with no layer, for an unknown cause. So the zero of these shifts is unsure by about that much, and those from the blank were mostly more negative than the measured ones.", "threshold_shift_of_all_cells_V": {"mean": -0.585, "standard_error": 0.078, "cells": 127, "mean_from_the_stack_with_no_layer": -0.326}, "r2SCAN": {"vacuum_step_hafnia_less_silica_eV": -1.192, "slab_gap_eV": 2.14, "highest_filled_state_shares": {"O": 0.95, "Si": 0.0, "Hf": 0.04, "V": 0.0, "Ca": 0.0}, "lowest_empty_state_shares": {"O": 0.24, "Si": 0.0, "Hf": 0.03, "V": 0.73, "Ca": 0.0}, "threshold_shift_V": -0.038, "largest_force_left_eV_per_angstrom": 3.66, "dopants": {"Ca": {"effective_coordination_number": 4.54, "oxygen_bond_angstrom": 2.325, "share_of_its_oxygens_on_Si": 0.4, "share_of_its_oxygens_on_Hf": 0.65}, "V": {"effective_coordination_number": 4.32, "oxygen_bond_angstrom": 1.764, "share_of_its_oxygens_on_Si": 0.0, "share_of_its_oxygens_on_Hf": 0.9}}, "Si_O_Si_bridges": 45, "oxygens_on_one_Si": 6, "O_O_bonds": 0}, "structure_from_the_learned_potentials": {"cell_angstrom": [10.5, 10.5, 29.0], "elements": "O Si O O Si Si O O O O O Si O Si O Si O O Si O O O O Si Si O Si O Si O Si O O O Si Si O O Si O O O Si O Si O Si Si Si O O O Si Si O O O Si O O O O O O O Si O O O O O O O O O Hf Hf O O O O O O O O Hf O O O O O O O Hf O O O O O O Hf Hf O O O O Hf O Hf Hf O O O Hf Hf O O O O Hf O O O Hf O Hf O O O Hf Hf Hf O Hf O Hf O Hf Hf Hf Hf O O Hf O V Ca Ca O Ca Ca Ca V O O O Ca O O O O O O", "tags": "1000001100100110001011011011110010101011100100010011000011100010000010102122111222221221122212122111122111111221111212211121222222222211112211111111111111111111111", "positions_angstrom": [[8.26, 9.393, 9.888], [5.124, 1.172, 6.458], [5.323, 3.706, 8.796], [8.865, 1.651, 6.161], [7.66, 2.62, 6.68], [10.136, 1.412, 7.132], [8.197, 0.792, 12.904], [3.886, 0.531, 10.554], [8.237, 4.099, 6.428], [4.528, 6.225, 8.802], [0.689, 7.945, 12.555], [8.641, 9.618, 8.288], [7.549, 8.554, 5.437], [3.973, 2.808, 13.413], [2.772, 3.213, 12.411], [0.167, 6.698, 8.823], [8.772, 8.165, 7.586], [3.753, 8.69, 9.264], [2.959, 10.035, 9.663], [9.89, 0.076, 8.01], [9.176, 4.017, 10.492], [4.898, 1.556, 12.788], [0.75, 8.021, 8.026], [0.391, 6.531, 11.778], [1.365, 9.522, 12.261], [2.434, 0.303, 8.322], [7.113, 8.765, 10.91], [7.567, 7.975, 12.226], [2.181, 4.079, 11.181], [3.393, 4.342, 10.193], [5.025, 7.752, 8.847], [9.002, 6.321, 5.618], [6.16, 1.829, 10.521], [10.246, 2.674, 8.16], [9.549, 1.243, 12.167], [6.013, 2.256, 8.993], [0.171, 0.108, 12.475], [3.163, 4.462, 7.399], [10.118, 2.835, 9.814], [1.683, 5.558, 11.668], [6.098, 9.945, 11.593], [3.552, 1.296, 6.078], [1.809, 5.321, 7.097], [2.365, 9.609, 13.494], [9.44, 5.14, 6.646], [1.423, 5.681, 8.65], [2.34, 0.419, 6.712], [9.077, 4.191, 12.136], [8.935, 7.883, 5.978], [7.305, 10.165, 7.564], [1.792, 9.57, 10.698], [9.792, 2.809, 12.749], [4.047, 4.688, 8.791], [1.264, 8.144, 6.477], [5.156, 1.198, 8.096], [0.493, 4.634, 6.376], [6.16, 7.853, 9.972], [5.24, 0.81, 11.378], [9.598, 1.467, 10.533], [9.471, 5.82, 8.124], [0.996, 1.225, 6.307], [10.416, 8.448, 5.574], [9.82, 5.606, 12.572], [2.024, 6.709, 6.23], [6.22, 2.295, 5.968], [6.49, 9.203, 6.516], [7.465, 2.416, 8.284], [5.609, 8.139, 7.371], [10.326, 7.002, 10.342], [2.268, 9.375, 6.19], [1.099, 3.189, 10.385], [5.518, 10.246, 5.781], [4.569, 5.152, 23.513], [0.481, 5.159, 19.841], [7.054, 10.4, 21.746], [8.528, 3.401, 23.132], [9.604, 6.746, 19.318], [5.583, 8.738, 19.949], [0.359, 0.183, 15.377], [1.804, 3.397, 21.747], [4.571, 8.649, 23.51], [7.051, 3.402, 21.75], [9.776, 3.409, 21.545], [4.572, 1.65, 23.51], [2.992, 3.158, 17.891], [5.939, 5.152, 22.04], [4.529, 10.403, 21.553], [6.216, 8.112, 15.416], [3.123, 1.643, 19.8], [1.804, 6.897, 21.749], [2.129, 1.645, 23.56], [9.824, 1.653, 23.499], [8.487, 1.503, 19.329], [0.69, 5.148, 22.032], [8.493, 1.346, 16.054], [7.383, 8.652, 23.561], [2.128, 5.145, 23.562], [10.272, 9.887, 17.777], [2.968, 6.969, 18.118], [5.732, 1.673, 19.847], [9.475, 3.308, 19.308], [0.693, 8.647, 22.03], [4.525, 6.903, 21.554], [8.42, 5.098, 19.557], [8.266, 8.311, 19.352], [8.043, 3.414, 17.749], [7.234, 8.231, 17.171], [4.92, 4.054, 13.87], [4.578, 3.716, 16.02], [0.694, 1.647, 22.029], [7.384, 1.65, 23.56], [8.3, 6.571, 17.418], [8.843, 8.98, 15.559], [9.158, 10.076, 19.472], [4.351, 3.381, 19.51], [2.129, 8.649, 23.56], [3.104, 8.979, 19.445], [7.053, 6.9, 21.75], [1.806, 10.398, 21.744], [6.937, 5.102, 18.049], [6.004, 2.136, 15.836], [5.521, 3.484, 17.9], [9.822, 5.153, 23.506], [6.833, 1.6, 17.616], [9.824, 8.649, 23.501], [8.53, 6.899, 23.134], [4.524, 3.406, 21.555], [9.776, 6.902, 21.545], [7.382, 5.15, 23.563], [3.274, 3.396, 23.139], [8.53, 10.399, 23.13], [5.941, 1.65, 22.038], [9.779, 10.401, 21.545], [3.276, 10.397, 23.136], [0.52, 6.838, 17.806], [4.426, 7.022, 19.504], [1.999, 0.539, 17.71], [1.911, 5.138, 18.085], [3.276, 6.897, 23.139], [5.942, 8.651, 22.038], [4.498, 10.44, 19.439], [6.043, 5.154, 16.01], [5.046, 0.327, 17.593], [1.637, 8.607, 18.153], [3.067, 5.115, 16.301], [9.487, 10.467, 16.254], [7.257, 9.457, 13.844], [4.171, 7.106, 16.19], [5.714, 7.05, 17.93], [7.499, 2.5, 14.256], [0.726, 8.438, 14.861], [6.538, 5.895, 13.888], [1.794, 1.916, 18.616], [7.655, 10.154, 17.754], [5.718, 5.202, 19.836], [3.213, 5.076, 19.616], [3.122, 0.23, 15.601], [7.654, 4.292, 12.851], [0.523, 1.658, 19.854], [0.33, 8.622, 19.879], [3.394, 2.333, 14.849], [0.574, 3.319, 18.001], [2.38, 8.694, 16.265]]}, "structure_after_r2SCAN": {"cell_angstrom": [10.5, 10.5, 29.0], "elements": "O Si O O Si Si O O O O O Si O Si O Si O O Si O O O O Si Si O Si O Si O Si O O O Si Si O O Si O O O Si O Si O Si Si Si O O O Si Si O O O Si O O O O O O O Si O O O O O O O O O Hf Hf O O O O O O O O Hf O O O O O O O Hf O O O O O O Hf Hf O O O O Hf O Hf Hf O O O Hf Hf O O O O Hf O O O Hf O Hf O O O Hf Hf Hf O Hf O Hf O Hf Hf Hf Hf O O Hf O V Ca Ca O Ca Ca Ca V O O O Ca O O O O O O", "tags": "1000001100100110001011011011110010101011100100010011000011100010000010102122111222221221122212122111122111111221111212211121222222222211112211111111111111111111111", "positions_angstrom": [[8.276, 9.381, 9.885], [5.124, 1.172, 6.458], [5.323, 3.706, 8.796], [8.865, 1.651, 6.161], [7.66, 2.62, 6.68], [10.136, 1.412, 7.132], [8.157, 0.822, 12.776], [3.805, 0.509, 10.528], [8.237, 4.099, 6.428], [4.528, 6.225, 8.802], [0.746, 7.955, 12.632], [8.641, 9.618, 8.288], [7.549, 8.554, 5.437], [4.001, 2.734, 13.322], [2.781, 3.15, 12.356], [0.167, 6.698, 8.823], [8.772, 8.165, 7.586], [3.753, 8.69, 9.264], [2.889, 9.994, 9.651], [9.89, 0.076, 8.01], [9.275, 4.107, 10.448], [4.915, 1.464, 12.75], [0.75, 8.021, 8.026], [0.447, 6.561, 11.805], [1.352, 9.522, 12.146], [2.434, 0.303, 8.322], [7.119, 8.735, 10.874], [7.521, 7.961, 12.218], [2.194, 4.064, 11.164], [3.412, 4.363, 10.201], [5.025, 7.752, 8.847], [9.002, 6.321, 5.618], [6.115, 1.793, 10.507], [10.246, 2.674, 8.16], [9.538, 1.258, 12.101], [6.013, 2.256, 8.993], [0.181, 0.14, 12.353], [3.163, 4.462, 7.399], [10.144, 2.865, 9.795], [1.704, 5.536, 11.685], [6.056, 9.892, 11.495], [3.552, 1.296, 6.078], [1.809, 5.321, 7.097], [2.674, 9.826, 12.955], [9.44, 5.14, 6.646], [1.423, 5.681, 8.65], [2.34, 0.419, 6.712], [9.131, 4.235, 12.087], [8.935, 7.883, 5.978], [7.305, 10.165, 7.564], [1.634, 9.477, 10.53], [9.791, 2.832, 12.698], [4.047, 4.688, 8.791], [1.264, 8.144, 6.477], [5.156, 1.198, 8.096], [0.493, 4.634, 6.376], [6.195, 7.809, 9.932], [5.179, 0.743, 11.315], [9.555, 1.52, 10.477], [9.471, 5.82, 8.124], [0.996, 1.225, 6.307], [10.416, 8.448, 5.574], [9.872, 5.634, 12.613], [2.024, 6.709, 6.23], [6.22, 2.295, 5.968], [6.49, 9.203, 6.516], [7.465, 2.416, 8.284], [5.609, 8.139, 7.371], [10.367, 7.002, 10.36], [2.268, 9.375, 6.19], [1.138, 3.172, 10.345], [5.518, 10.246, 5.781], [4.798, 5.192, 23.183], [0.62, 5.262, 19.462], [7.282, 10.44, 21.415], [8.757, 3.441, 22.802], [9.659, 6.943, 18.989], [5.803, 8.691, 19.628], [0.218, -0.144, 14.934], [2.032, 3.438, 21.416], [4.8, 8.69, 23.179], [7.279, 3.442, 21.419], [10.005, 3.449, 21.215], [4.8, 1.69, 23.18], [3.152, 3.244, 17.595], [6.167, 5.192, 21.71], [4.758, 10.443, 21.222], [6.028, 8.293, 15.262], [3.37, 1.628, 19.383], [2.033, 6.937, 21.418], [2.358, 1.686, 23.23], [10.052, 1.693, 23.168], [8.717, 1.699, 19.133], [0.919, 5.188, 21.701], [8.632, 1.468, 15.737], [7.612, 8.692, 23.23], [2.357, 5.185, 23.231], [10.494, 9.889, 17.392], [2.902, 7.004, 17.861], [5.946, 1.696, 19.408], [9.646, 3.484, 18.993], [0.922, 8.687, 21.699], [4.754, 6.943, 21.224], [8.569, 5.245, 19.212], [8.504, 8.569, 19.342], [8.206, 3.552, 17.446], [6.909, 8.647, 17.028], [5.024, 3.942, 13.694], [4.662, 3.738, 15.836], [0.922, 1.687, 21.698], [7.613, 1.69, 23.229], [8.154, 6.987, 17.283], [8.538, 9.034, 15.428], [9.49, 10.253, 19.167], [4.514, 3.45, 19.206], [2.358, 8.689, 23.23], [3.342, 9.061, 18.997], [7.281, 6.94, 21.42], [2.035, 10.438, 21.413], [7.038, 5.288, 17.724], [6.037, 2.064, 15.764], [5.686, 3.605, 17.644], [10.051, 5.193, 23.175], [7.114, 1.724, 17.443], [10.052, 8.689, 23.17], [8.758, 6.939, 22.803], [4.752, 3.446, 21.224], [10.005, 6.942, 21.214], [7.61, 5.19, 23.233], [3.503, 3.437, 22.808], [8.759, 10.439, 22.8], [6.17, 1.69, 21.708], [10.008, 10.441, 21.214], [3.505, 10.437, 22.806], [0.46, 6.943, 17.323], [4.441, 7.048, 19.194], [2.19, 0.591, 17.286], [1.999, 5.145, 17.797], [3.504, 6.937, 22.808], [6.17, 8.691, 21.708], [4.805, 10.398, 19.12], [6.212, 5.142, 15.704], [5.769, -0.333, 17.372], [1.758, 8.716, 17.807], [3.165, 5.17, 16.007], [9.428, 10.463, 15.977], [7.042, 9.582, 13.716], [4.047, 7.233, 15.846], [5.59, 7.048, 17.59], [7.332, 2.561, 14.026], [0.13, 7.777, 15.236], [6.556, 5.986, 13.625], [1.993, 1.912, 18.268], [8.129, 10.37, 17.556], [5.873, 5.268, 19.541], [3.354, 5.122, 19.308], [2.497, 0.209, 14.937], [7.666, 4.362, 12.68], [0.762, 1.577, 19.497], [0.604, 8.665, 19.548], [3.429, 2.322, 14.771], [0.747, 3.319, 17.691], [2.191, 8.604, 15.83]]}, "run_times": ["melt and quench of 2 cells with the learned potential PET-MAD, 64 runs (163 atoms): 2,409 to 5,309 s each on 4 vCPUs (AMD EPYC, Intel Xeon).", "r²SCAN relaxation, 127 runs (163 atoms): 123 to 1,104 s each on 16 vCPUs (AMD EPYC, Intel Xeon).", "HSE06 single point, 4 runs (163 atoms): 705 to 958 s each on 16 vCPUs (AMD EPYC, Intel Xeon)."]}